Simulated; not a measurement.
{"formula": "ZnAuF6", "space_group": "P2_1/c", "property": "band gap", "method": {"name": "HSE06, without phonons or spin–orbit coupling, but for the values that name the coupling", "program": "dft", "known_error": "We have no test on such magnets, and in our tests on 44 magnetic insulators of 3d metals HSE06 missed the measured gap by 0.7 eV on average."}, "notes": ["Whether the gap is direct is judged in the zone of the magnetic cell, which is twice as large as the crystal's primitive cell and folds its bands.", "That is with the moments along c, and is only an estimate, since a magnet's band edges may be other states in the two methods.", "The remaining notes are on the crystal's structure and ground state.", "r²SCAN can choose the wrong magnetic order, or give one to a crystal that really has none."], "structure": {"cell": {"a": 5.245, "b": 5.422, "c": 9.04, "beta": 123.32}, "sites": [["Zn", "2a", 0, 0, 0], ["Au", "2d", 0.5, 0, 0.5], ["F", "4e", 0.0963, 0.2009, 0.4319], ["F", "4e", 0.2749, 0.6915, 0.4404], ["F", "4e", 0.3783, 0.0433, 0.2552]], "relaxed_in": "r²SCAN", "starting_structure": "a calculated one from the Alexandria database"}, "values": {"band_gap_eV": 2.11, "gap_type": "direct", "least_direct_gap_eV": 2.11, "band_gap_with_spin_orbit_eV": 2.08, "sizes_of_the_largest_moments_within_atomic_spheres_μB": {"Au": 0.43, "F": 0.18}}, "ground_state": {"method": "r²SCAN", "program": "dft", "energy_above_hull_meV_per_atom": 55, "band_gap_eV": 0.81, "band_gap_with_spin_orbit_eV": 0.78, "magnetic_order": "antiferromagnetic"}, "notes_on_the_results": {"notes": ["The gap with spin–orbit coupling is HSE06's, less the 0.03 eV that the coupling takes from the gap in r²SCAN on this structure."]}, "run_times": {"this_property": ["HSE06 single point (32 atoms, 16 k-points, spin-polarised): 58 s on 16 vCPUs (AMD EPYC)."]}}